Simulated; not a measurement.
{"formula": "Ca2Zr2BiSb", "space_group": "P4mm", "property": "electric field gradients and quadrupole couplings", "method": {"name": "r²SCAN+rVV10", "program": "dft", "known_error": "In our tests on 74 crystals, 83 quadrupole couplings of various elements lay typically 10% from the measured ones, and within 25% four times in five, though small ones can be far off."}, "notes": ["The gradients are for atoms at rest. Vzz is the tensor's principal value of largest size. A coupling is the size of eQVzz/h, for the isotope's tabulated quadrupole moment Q (Stone, IAEA, INDC(NDS)-0833, 2021, and for Bi arXiv:2503.19488). A site's number counts its element's sites in the structure's order. The gradients are calculated with harder PAW data than usual, which can change the gradients at elements other than Bi by about a tenth.", "Spin–orbit coupling is left out, which can move the gradients at and beside Bi and Sb. In our tests it moved some heavy elements' by next to nothing, and Bi's in Bi₂Se₃ by over half."], "caution": "Some of these results are doubtful; see the notes after them.", "structure": {"cell": {"a": 4.402, "c": 8.355}, "sites": [["Ca", "1a", 0, 0, 0], ["Ca", "1b", 0.5, 0.5, 0.3144], ["Zr", "2c", 0.5, 0, 0.6632], ["Bi", "1a", 0, 0, 0.3971], ["Sb", "1b", 0.5, 0.5, 0.9183]], "relaxed_in": "r²SCAN+rVV10", "starting_structure": "a calculated one from the Open Quantum Materials Database"}, "values": {"sites": {"Ca1": {"Vzz_1e21_V_per_m2": -1.66, "asymmetry": 0.0, "isotope": "43Ca", "quadrupole_coupling_size_MHz": 1.64, "highest_NQR_line_MHz": 0.352}, "Ca2": {"Vzz_1e21_V_per_m2": -1.74, "asymmetry": 0.0, "isotope": "43Ca", "quadrupole_coupling_size_MHz": 1.71, "highest_NQR_line_MHz": 0.367}, "Zr": {"Vzz_1e21_V_per_m2": 3.32, "asymmetry": 0.17, "isotope": "91Zr", "quadrupole_coupling_size_MHz": 14.1, "highest_NQR_line_MHz": 4.22}, "Bi": {"Vzz_1e21_V_per_m2": 4.79, "asymmetry": 0.0, "Vzz_axis": "along c (towards a neighbouring Ca)", "isotope": "209Bi", "quadrupole_coupling_size_MHz": 48.9, "highest_NQR_line_MHz": 8.14}, "Sb": {"Vzz_1e21_V_per_m2": 0.62, "asymmetry": 0.0, "isotope": "121Sb", "quadrupole_coupling_size_MHz": 8.11, "highest_NQR_line_MHz": 2.43}}}, "ground_state": {"method": "r²SCAN+rVV10", "program": "dft", "energy_above_hull_meV_per_atom": 56, "magnetic_order": "none"}, "notes_on_the_results": {"notes": ["By Löwdin's projections, Bi's p orbital along the axis of Vzz holds 1.35 electrons, and the two across it 1.34 each on average. These counts move charge from anions to cations, so they compare only between sites with like neighbours, and to about 0.03 electron. In our tests an imbalance of under 0.2 electron followed the gradient poorly.", "At Ca1, Ca2, Zr and Sb, a coarser mesh of k-points may change the gradient by up to a quarter, or by 0.04 × 10²¹ V/m² where it is small."]}, "run_times": {"this_property": ["r²SCAN+rVV10 single point with electric field gradients (6 atoms, 2,366 k-points, 800 eV cutoff): 40 s on 16 vCPUs (AMD EPYC).", "r²SCAN+rVV10 single point with electric field gradients (6 atoms, 1,152 k-points, 800 eV cutoff): 71 s on 4 vCPUs (AMD EPYC).", "r²SCAN+rVV10 single point (6 atoms, 512 k-points, spin-polarised): 1.7 min on 4 vCPUs (AMD EPYC).", "Together these used 22 vCPU-minutes."]}}